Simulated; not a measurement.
{"formula": "Sr2AlNbO6", "space_group": "Fm-3m", "property": "point defect", "of": {"defect": "La on Sr's site"}, "method": {"name": "r²SCAN supercell at one k-point, searched from several starting structures in PBEsol, corrected for its size, and set against HSE06's band edges", "program": "VASP 6.6.1, with our DFT code for the band edges and the permittivity, and pydefect 0.10.1 for the correction"}, "notes": ["Charges from +1 to −1 were calculated, in a supercell of 60 atoms whose images lie 9.5 Å apart. There, at one mean-value k-point, away from Γ, VASP relaxed ten defect structures with PBEsol, and then, with r²SCAN, the best at each charge that the defect held. A relaxation stops, often at its first step in the second functional, once it is predicted to gain under 4 meV more in the first or 8 meV in the second, and that gain is counted. One that runs out of steps may have up to 50 meV left. The size correction (after Kumagai and Oba) uses a static permittivity of 26.", "Only the nearest neighbours are listed, so longer bonds may be left out. In such a compound of Nb, HSE06's gap may be too wide as well as too narrow, and the levels' depths err with it. The edges' error also passes into the formation energies of charged states, and of those with a shallow or localised carrier.", "The remaining notes are on the crystal's structure and ground state.", "In a wide-gap oxide of Ti, V, Nb, Ta, Mo or W, the gap in r²SCAN is typically 0 to 15% below the measured edge of absorption, by our tests."], "caution": "Some of these results are doubtful; see the notes after them.", "structure": {"cell": {"a": 7.788}, "sites": [["Sr", "8c", 0.25, 0.25, 0.25], ["Al", "4a", 0, 0, 0], ["Nb", "4b", 0.5, 0.5, 0.5], ["O", "24e", 0.2455, 0, 0]], "relaxed_in": "r²SCAN", "starting_structure": "a calculated one from the Materials Cloud three-dimensional crystals database, as copied in the data set Massive Atomic Diversity"}, "values": {"host_band_gap_eV": 4.51, "stable_charges": [1, 0], "further_charges_may_be_stable": true, "transition_levels": [{"charges": "+1/0", "above_valence_band_eV": 3.95, "below_conduction_band_eV": 0.56, "kind": "electron localised at the defect"}], "formation_energy_with_fermi_level_at_valence_band_top_eV": {"+1": -3.53, "0": 0.42}, "formation_energy_with_fermi_level_in_mid_gap_eV": -1.27, "growth_for_these_energies": {"favours_the_defect": "most", "chemical_potentials_from_elements_at_0_K_eV": {"La": -2.19, "Sr": -1.5}, "in_equilibrium_with": ["solid LaAlO₃ from the Materials Project", "solid La₃NbO₇ from the Materials Project", "solid SrNb₂O₄ from the Materials Project"]}, "unpaired_electrons": {"+1": 0, "0": 1}, "capture_of_a_carrier": {"charge_before": 0, "captures": "hole", "zero_phonon_line_eV": 3.95, "relaxation_energy_eV": 0.86, "mean_phonon_energy_meV": 86, "huang_rhys_factor": null, "classical_barrier_to_nonradiative_capture_eV": 2.81, "emission_peak_if_radiative_eV": 3.1, "emission_width_at_300_K_eV": 0.66}}, "ground_state": {"method": "r²SCAN", "program": "our DFT code", "energy_above_hull_meV_per_atom": 0, "magnetic_order": "none"}, "notes_on_the_results": {"notes": ["Aligned by the mean electrostatic potential, HSE06's valence-band top lies 0.76 eV below r²SCAN's, and its conduction-band bottom 0.31 eV above r²SCAN's, whose gap is 3.44 eV with the supercell's settings. Unless it is said below, a deep level stays put while those edges move, so its depth changes by that edge's shift.", "At the level (+1/0) the electron is localised on a single Nb (one with 6 O neighbours). Its energy is taken from the orbital that it fills, in the distorted cell with that orbital empty, since r²SCAN would spread it out, and moves with the conduction-band bottom from r²SCAN to HSE06. It isn't known whether the defect can turn negative, since no starting structure put a second electron into the first one's distortion.", "At a charge of +1, it has 12 O at 2.68 to 2.73 Å, where Sr had 12 O at 2.75 Å. At a charge of 0 the defect has the localised electron. 74% of its orbital is on one Nb. The Nb's 6 bonds to O, of 1.98 to 2.01 Å, lengthen by between 0.00 and 0.08 Å.", "At a charge of 0 the defect can capture a hole from the valence-band top, which frees 3.95 eV. The atoms then move, by 3.3 amu^½ Å in mass-weighted distance, and give 0.86 eV to phonons, so the emission peaks at 3.10 eV. Of that relaxation, 0.40 eV is the correction for the cell's size, mostly for the ions' polarisation beyond it. The motion and its forces are only those within the cell. By the forces that set off that motion, the phonons' mean energy is 86 meV, and so the Huang–Rhys factor is 10.0. That makes the band 0.64 eV wide at half its height in the cold, and 0.66 eV at 300 K. The two states' parabolas cross 2.8 eV up, which is the classical barrier to capture without light. Any error in HSE06's gap passes into these energies. Stiff modes rule the phonons' mean energy, and far softer ones the atoms' motion, so that Huang–Rhys factor can't be trusted. The hole is taken from its band's edge, though by this method it first traps itself in this crystal, by perhaps 0.22 eV, which would lower the zero-phonon line by as much. In our tests in GaN, this method's emission peaks were 0.15 to 0.9 eV too low.", "Where La has a partly filled d or f shell, its levels are less sure, since r²SCAN misplaces such a shell. At a charge of −1 the extra electrons spread widely from each of the search's usual starting structures that settled in PBEsol, whose conduction band lies too low. So four distorted starting structures were relaxed again at a k-point where that band lies 0.05 eV higher. None gave a settled structure with those electrons localised in the gap. A DX centre isn't ruled out.", "By this method an electron also traps itself in the perfect crystal, by 0.37 eV, so no more than the rest of its depth binds it to the defect.", "O₂ is taken as no richer than at 1000 K and 1 bar, and all else is at 0 K. With the Fermi level less than 3.53 eV above the valence-band top its energy is below zero, so it would form until it had pushed the Fermi level back."], "on_the_method": {"known_error": "Twenty donors' levels were 0.15 eV from measured ones on average, but the seven deeper than 0.1 eV were 0.4 off and the worst 1.4; formation energies were 0.5 eV off for Schottky and Frenkel pairs, nearly all in halides, and a like calculation of neutral oxygen vacancies was 0.8 eV off."}}, "run_times": {"this_property": ["Our DFT code, r²SCAN single point (10 atoms, 4×4×4 k-mesh): 4 s on 4 vCPUs (Intel Xeon 6975P-C).", "Our DFT code, HSE06 single point (10 atoms, 4×4×4 k-mesh): 8 s on 16 vCPUs (Intel Xeon).", "Our DFT code, r²SCAN single point with band energies (10 atoms, 6×6×6 k-mesh, bands at 4 k-points): 6 s on 4 vCPUs (Intel Xeon 6975P-C).", "Our DFT code, r²SCAN DFPT Γ-point phonons, permittivity and Born charges with their ground state (10 atoms, 4×4×4 k-mesh, further k-points of its own for the field's response): 24 s on 4 vCPUs (AMD EPYC).", "pydefect, finite-size charge corrections, 13 runs: 2 to 4 s each on 4 vCPUs (AMD EPYC), summing to 31 s.", "Its runs, timed or not, include those on the perfect crystal, and any on an element, but not those behind its hull of competing phases."]}}